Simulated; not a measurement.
{"material": "R-3c InF₃(01-12) on Fd-3m CoCr₂O₄(111)", "family": "junctions of semiconductors and insulators", "design": {"substrate": "CoCr2O4", "film": "InF3", "fit": 1}, "method": "One abrupt interface between two stoichiometric slabs in vacuum, at 0 K, with the film strained to the substrate. Indices are on the axes of each space group's standard setting. Each crystal was relaxed beforehand in r²SCAN+rVV10 in VASP. The learned potential PET-MAD ranked its faces and endings, and with D3 chose the arrangement, and but for magnetic metals and some other magnets set the film's thinning and inner displacements and each slab's far face, which DFT holds as they are. r²SCAN+rVV10 in our DFT code (PAW, 480 eV, dipole correction) relaxed up to 6 Å on each side of the interface, and the same atoms of each slab alone, for up to three pairs of endings. The values are those of the pair with the highest work of separation less the cost of its two cuts, which is the potential's less what the bare slabs gain in DFT. Band edges are those of the unstrained bulk crystals in HSE06, plus any spin–orbit shift from r²SCAN in VASP, lined up by the atoms' potentials in each slab's middle, and followed to the interface along any field there.", "check_against_measurements": {"summary": "The valence offsets were compared with published measurements on 103 pairs, whatever face was measured, and the conduction offsets on 40, many of them derived from measured gaps. They were 0.91 and 0.93 eV off (root mean square). Half of the valence offsets were within 0.38 eV, but 19 missed by over 1 eV, and the worst by 3.9 eV. Sorted afterwards, those with a face that is said to be made neutral by a partly filled plane, or with a warning of a field, did no better than predicting no change, and those with a gap of over 6 eV were about 1.2 eV off. The work and the dipole are unchecked. About a fifth of the library was added after this comparison: most of its magnets, ordered alloys and semimetals, every crystal of over 24 atoms, and those with Pr, Nd or a noble gas.", "properties": {"valence offset": {"bar": "missed, with a mean error in a change of 0.92 eV, against a bar of 0.35 and 1.76 for predicting no change", "least_change_taken_as_resolved": "0.95 eV"}, "conduction offset": {"bar": "missed, with a mean error in a change of 0.70 eV, against a bar of 0.35 and 1.42 for predicting no change", "least_change_taken_as_resolved": "0.95 eV"}}}, "known_limit": "Our DFT code often warns that a k-mesh, which is shifted off Γ, lacks the crystal's symmetry. For 107 bulk crystals with that warning, the HSE06 gaps were within 0.1 eV of VASP's. Its effect on the slabs is untested.", "warnings": ["HSE06 can miss a magnet's gap by over 1 eV. It makes those of iron(III)'s and chromium(III)'s oxides too wide, and those of manganese(II)'s compounds too narrow.", "Nothing tests how far the two crystals would react in time, or whether this interface could be grown. Other faces, endings or oxygen contents can give very different values."], "caution": "Some of these results are doubtful; see the notes after them.", "substrate": {"formula": "CoCr2O4", "space_group": "Fd-3m", "lattice_lengths_A": [8.302, 8.302, 8.302], "face": "(111)", "cells_in_the_ending": 2, "outer_planes_before_relaxing": "O, Cr at 1.3 Å, Co₂ at 1.8 Å, O₇ at 2.5 Å", "on_the_relaxed_bare_face": "each element's outermost atom lies at a depth of 0.0 Å for O, 1.1 Å for Cr and 1.2 Å for Co", "hse06_gap_eV": 3.85, "r2scan_rvv10_gap_without_spin_orbit_coupling_eV": 1.65, "spin_orbit_coupling_included": false, "bare_ionisation_energy_eV": 6.65, "bare_electron_affinity_eV": 2.79}, "film": {"formula": "InF3", "space_group": "R-3c", "lattice_lengths_A": [5.083, 5.083, 14.821], "face": "(01-12)", "cells_in_the_ending": 1, "outer_planes_before_relaxing": "F, F₂ at 1.3 Å, In₂ at 1.9 Å, F₂ at 2.5 Å (the cut goes through a plane of F₂, and leaves it partly filled, with F)", "on_the_relaxed_bare_face": "each element's outermost atom lies at a depth of 0.0 Å for F and 1.3 Å for In", "note": "The lattice lengths are the unstrained crystal's, and the bare levels the strained film's.", "hse06_gap_eV": 6.44, "r2scan_rvv10_gap_without_spin_orbit_coupling_eV": 5.04, "spin_orbit_coupling_included": true, "bare_ionisation_energy_eV": 10.65, "bare_electron_affinity_eV": 4.21}, "fit": "2 cells of InF₃(01-12) on 2 of CoCr₂O₄(111), with [01-1-1] along [10-1], in 59.7 Å² and 192 atoms; the film is strained by +2.2% and +0.0% in the plane and +0.1% along its normal", "values": {"valence_offset_eV": -4.09, "conduction_offset_eV": -1.5, "work_of_separation_J_per_m2": 1.27, "shortest_distance_across_A": 1.98, "interface_dipole_eV": -0.08, "alignment": "staggered (type II), with the lower conduction edge in InF₃ and the higher valence edge in CoCr₂O₄"}, "standard_errors": {}, "definitions": {"valence_offset_eV": "The film's valence edge less the substrate's.", "conduction_offset_eV": "The film's conduction edge less the substrate's.", "work_of_separation_J_per_m2": "The energy to part the interface into two relaxed slabs, with the film still strained.", "shortest_distance_across_A": "The shortest distance between an atom of the substrate and one of the film.", "interface_dipole_eV": "How far joining raises the film's levels against the substrate's, from where a common vacuum level puts them."}, "search": ["the learned potential PET-MAD, with D3's dispersion, relaxed 64 placings of 2 pairs of endings, and has a work of separation of 1.13 J/m² for this one", "CoCr₂O₄(111) is made neutral by a partly filled outer plane, and ends, before relaxing and in 2 cells of its face, in O, Cr at 1.3 Å, Co₂ at 1.8 Å, O₇ at 2.5 Å", "InF₃ ends, before relaxing and in one cell of its face, in F, F₂ at 1.3 Å, In₂ at 1.9 Å, F₂ at 2.5 Å (the cut goes through a plane of F₂, and leaves it partly filled, with F)", "the potential has no spin, and was given Zn in place of Co and Ga in place of Cr"], "other_endings": ["in the same DFT with CoCr₂O₄ ending in O, Co at 0.7 Å, Cr at 1.3 Å, Co at 1.8 Å, which ranks 0.26 J/m² behind: valence offset −4.74 eV, conduction offset −2.15 eV, dipole −0.74 eV and work of separation 1.01 J/m², with a bare ionisation energy of 6.65 eV for CoCr₂O₄ and F–Co nearest across (its joined cell's furthest atom, of Co, moved 1.68 Å; less sure, for a field in a slab, states deep in a bare slab's gap, a rearranged joined cell and a rearranged bare slab)"], "bonding": "shortest distance across 1.98 Å (F–Cr, the film's atom first); contacts within 1.17 times their covalent radii and 0.7 Å of both atoms' shortest: F–Cr 3.4 per nm² at 1.98–2.01 Å, In–O 3.4 per nm² at 2.06–2.27 Å, F–Co 1.7 per nm² at 2.14 Å", "magnetism": ["bulk CoCr₂O₄ is ferrimagnetic, with 2.6 µB on Co (opposed) and 2.8 µB on Cr and 3.0 µB for each formula unit, which came lowest from 7 collinear starts in VASP's r²SCAN before it was relaxed, by 5 meV for each magnetic atom; longer and non-collinear orders weren't tried, and the real crystal's may differ", "in our DFT code's spheres, which differ from VASP's, its magnetic atoms nearest the interface have 2.3 to 2.4 µB on Co and 2.4 µB on Cr, against 2.3 µB on Co and 2.2 µB on Cr at the bare face; inside the slab they have 2.4 µB on Cr and 2.4 µB on Co", "with spins started as in the bulk, the joined cell has 48.0 µB, and its parts 48.0"], "moments_of_the_structures_atoms_bohr_magnetons": [-0.13, 2.17, -2.27, -2.3, -0.05, -0.05, -0.06, -0.05, -0.09, 0.02, 0.04, 2.38, 2.33, 2.3, 2.31, 2.32, 2.37, -0.03, 0.0, -0.02, -0.04, -0.03, -0.04, -0.05, -0.04, -2.39, -2.37, 2.38, 2.4, -2.38, -2.38, -0.03, -0.03, -0.03, -0.04, -0.03, -0.04, -0.03, -0.04, 2.42, 2.42, 2.41, 2.41, 2.41, 2.41, -0.03, -0.03, -0.03, -0.03, -0.03, -0.03, -0.03, -0.03, -2.38, -2.38, 2.41, 2.41, -2.38, -2.38, -0.03, -0.03, -0.03, -0.03, -0.03, -0.03, -0.03, -0.03, 2.41, 2.41, 2.41, 2.41, 2.41, 2.41, -0.03, -0.03, -0.03, -0.03, -0.03, -0.03, -0.03, -0.03, -2.38, -2.38, 2.39, 2.39, -2.39, -2.39, -0.05, -0.04, -0.04, -0.04, -0.02, -0.03, -0.02, -0.03, 2.31, 2.31, 2.31, 2.4, 2.39, 2.37, 0.04, -0.02, -0.07, -0.09, -0.03, -0.03, -0.03, -2.39, -2.32, 2.38, -0.03, -0.0, -0.0, 0.0, 0.0, 0.0, 0.0, -0.0, -0.0, -0.0, 0.0, 0.0, 0.0, 0.0, -0.0, 0.0, 0.0, 0.0, 0.0, 0.0, 0.0, 0.0, 0.0, 0.0, 0.0, 0.0, 0.0, 0.0, 0.0, 0.0, 0.0, 0.0, 0.0, -0.0, -0.0, 0.0, 0.0, 0.0, -0.02, 0.01, 0.0, 0.0, -0.0, 0.0, 0.0, 0.0, 0.0, -0.0, 0.0, 0.0, 0.0, -0.0, 0.0, 0.0, 0.0, 0.0, 0.0, 0.0, 0.0, 0.0, 0.0, 0.0, 0.0, 0.0, 0.0, 0.0, 0.0, 0.0, 0.0, 0.0, -0.0, 0.0, 0.0, -0.0, 0.0, 0.0, 0.0, 0.0, 0.0, -0.03, 0.01], "structure": {"cell_A": [[5.871, 0.0, 0.0], [0.0, 10.168, 0.0], [0.0, 0.0, 53.76]], "symbols": "O Cr Co Co O O O O O O O Cr Cr Cr Cr Cr Cr O O O O O O O O Co Co Cr Cr Co Co O O O O O O O O Cr Cr Cr Cr Cr Cr O O O O O O O O Co Co Cr Cr Co Co O O O O O O O O Cr Cr Cr Cr Cr Cr O O O O O O O O Co Co Cr Cr Co Co O O O O O O O O Cr Cr Cr Cr Cr Cr O O O O O O O Co Co Cr O F F F In In F F F F F F In In F F F F F F In In F F F F F F In In F F F F F F In In F F F F F F In In F F F F F F In In F F F F F F In In F F F F F F In In F F F F F F In In F F F", "substrate_atoms": 112, "positions_from_the_learned_potential_A": [[2.18, 3.09, 7.07], [2.87, 2.0, 8.3], [1.74, 4.46, 8.29], [5.84, 0.05, 9.11], [4.24, 1.07, 9.24], [1.62, 0.98, 9.38], [2.97, 3.37, 9.65], [1.3, 5.91, 9.4], [0.02, 8.4, 9.47], [0.11, 3.47, 9.64], [3.04, 8.53, 9.55], [1.52, 2.58, 10.7], [4.47, 2.66, 10.58], [0.23, 5.07, 10.71], [4.49, 7.84, 10.61], [1.55, 7.59, 10.28], [2.91, 0.01, 10.55], [3.0, 1.67, 11.61], [5.84, 6.78, 11.53], [4.62, 4.23, 11.77], [1.42, 4.16, 11.9], [0.02, 1.86, 11.73], [1.61, 9.26, 11.71], [4.29, 9.35, 11.77], [2.98, 6.97, 11.65], [3.03, 5.17, 12.39], [0.06, 0.01, 12.42], [0.01, 3.39, 13.03], [2.9, 8.48, 12.96], [5.87, 6.78, 13.55], [2.94, 1.68, 13.57], [1.34, 2.62, 14.25], [4.53, 2.62, 14.25], [0.0, 4.94, 14.25], [4.27, 7.7, 14.25], [1.6, 7.7, 14.25], [2.94, 10.02, 14.25], [2.94, 5.08, 14.35], [0.0, 0.0, 14.35], [4.4, 4.24, 15.4], [1.47, 4.24, 15.4], [2.94, 6.78, 15.4], [1.47, 9.32, 15.4], [4.4, 9.32, 15.4], [0.0, 1.69, 15.4], [0.0, 3.39, 16.44], [2.94, 8.47, 16.44], [1.6, 5.86, 16.54], [4.27, 5.86, 16.54], [2.94, 3.54, 16.54], [4.53, 0.77, 16.54], [1.34, 0.77, 16.54], [0.0, 8.62, 16.54], [0.0, 6.78, 17.19], [2.94, 1.69, 17.19], [2.94, 5.08, 17.79], [0.0, 0.0, 17.79], [2.94, 8.47, 18.39], [0.0, 3.39, 18.39], [4.27, 4.31, 19.04], [1.6, 4.31, 19.04], [2.94, 6.63, 19.04], [1.34, 9.4, 19.04], [4.53, 9.4, 19.04], [0.0, 1.55, 19.04], [0.0, 6.78, 19.15], [2.94, 1.69, 19.15], [1.47, 5.93, 20.19], [4.4, 5.93, 20.19], [0.0, 8.47, 20.19], [4.4, 0.85, 20.19], [1.47, 0.85, 20.19], [2.94, 3.39, 20.19], [2.94, 5.08, 21.23], [0.0, 0.0, 21.23], [4.53, 7.55, 21.33], [1.34, 7.55, 21.33], [0.0, 5.23, 21.33], [1.6, 2.47, 21.33], [4.27, 2.47, 21.33], [2.94, 0.15, 21.33], [2.93, 8.46, 22.02], [0.01, 3.4, 22.03], [5.84, 6.77, 22.63], [2.95, 1.71, 22.57], [0.08, 10.09, 23.2], [3.01, 5.06, 23.19], [1.35, 5.91, 23.77], [4.58, 5.98, 23.86], [0.04, 8.29, 23.93], [4.36, 0.94, 23.72], [1.66, 0.87, 23.85], [2.96, 3.21, 23.86], [2.88, 8.47, 24.01], [0.05, 3.37, 23.98], [4.51, 7.65, 25.28], [1.58, 7.39, 24.96], [3.13, 10.16, 24.84], [1.52, 2.45, 25.04], [4.46, 2.53, 24.94], [0.0, 5.08, 25.02], [0.13, 6.74, 26.04], [3.04, 1.6, 25.96], [4.16, 9.32, 26.15], [3.0, 6.82, 26.03], [4.58, 4.11, 26.2], [1.36, 4.1, 26.18], [0.02, 1.78, 26.11], [4.46, 0.71, 27.21], [2.96, 5.06, 26.68], [0.06, 3.29, 27.35], [4.82, 2.2, 28.49], [4.05, 5.24, 46.69], [2.98, 7.83, 45.42], [0.09, 7.19, 45.5], [4.17, 6.15, 44.97], [1.26, 3.57, 44.72], [5.43, 4.58, 44.25], [2.32, 5.28, 44.33], [1.52, 7.8, 42.88], [4.42, 6.85, 43.0], [0.61, 5.23, 41.62], [3.54, 4.51, 41.61], [1.76, 3.6, 41.04], [4.69, 6.14, 41.04], [2.91, 7.06, 40.44], [5.83, 7.79, 40.46], [5.04, 5.35, 39.15], [2.04, 4.39, 39.14], [4.18, 7.78, 37.84], [1.26, 7.04, 37.82], [5.33, 6.15, 37.25], [2.39, 3.6, 37.25], [0.61, 4.51, 36.65], [3.53, 5.25, 36.67], [2.75, 7.9, 35.36], [5.62, 6.93, 35.35], [1.88, 5.24, 34.05], [4.83, 4.5, 34.04], [3.04, 3.6, 33.49], [0.1, 6.14, 33.48], [4.21, 7.07, 32.86], [1.2, 7.84, 32.97], [0.32, 5.47, 31.47], [3.23, 4.39, 31.52], [5.03, 7.27, 29.53], [2.44, 7.06, 30.81], [0.97, 6.2, 29.65], [3.69, 3.26, 29.87], [2.71, 4.9, 28.85], [5.72, 4.72, 28.72], [2.0, 7.5, 28.42], [4.05, 0.16, 46.69], [2.98, 2.74, 45.42], [0.09, 2.11, 45.5], [4.17, 1.06, 44.97], [1.26, 8.66, 44.72], [5.43, 9.66, 44.25], [2.32, 0.19, 44.33], [1.52, 2.71, 42.88], [4.42, 1.77, 43.0], [0.61, 0.14, 41.62], [3.54, 9.59, 41.61], [1.76, 8.69, 41.04], [4.69, 1.06, 41.04], [2.91, 1.97, 40.44], [5.83, 2.71, 40.46], [5.04, 0.27, 39.15], [2.04, 9.47, 39.14], [4.18, 2.7, 37.84], [1.26, 1.95, 37.82], [5.33, 1.06, 37.25], [2.39, 8.69, 37.25], [0.61, 9.6, 36.65], [3.53, 0.17, 36.67], [2.75, 2.81, 35.36], [5.62, 1.85, 35.35], [1.88, 0.15, 34.05], [4.83, 9.58, 34.04], [3.04, 8.69, 33.47], [0.09, 1.06, 33.49], [4.13, 1.92, 32.94], [1.22, 2.73, 32.99], [0.32, 0.2, 31.56], [3.4, 9.45, 31.53], [5.49, 2.81, 30.87], [2.42, 1.9, 30.7], [0.58, 1.25, 29.81], [3.38, 8.55, 29.67], [1.97, 10.02, 29.05], [4.9, 9.87, 29.05], [1.55, 2.58, 28.43]], "relaxed_positions_A": [[2.18, 3.09, 7.07], [2.87, 2.0, 8.3], [1.74, 4.46, 8.29], [5.84, 0.05, 9.11], [4.24, 1.07, 9.24], [1.62, 0.98, 9.38], [2.97, 3.37, 9.65], [1.3, 5.91, 9.4], [0.02, 8.4, 9.47], [0.11, 3.47, 9.64], [3.04, 8.53, 9.55], [1.52, 2.58, 10.7], [4.47, 2.66, 10.58], [0.23, 5.07, 10.71], [4.49, 7.84, 10.61], [1.55, 7.59, 10.28], [2.91, 0.01, 10.55], [3.0, 1.67, 11.61], [5.84, 6.78, 11.53], [4.62, 4.23, 11.77], [1.42, 4.16, 11.9], [0.02, 1.86, 11.73], [1.61, 9.26, 11.71], [4.29, 9.35, 11.77], [2.98, 6.97, 11.65], [3.03, 5.17, 12.39], [0.06, 0.01, 12.42], [0.01, 3.39, 13.03], [2.9, 8.48, 12.96], [5.87, 6.78, 13.55], [2.94, 1.68, 13.57], [1.34, 2.62, 14.25], [4.53, 2.62, 14.25], [0.0, 4.94, 14.25], [4.27, 7.7, 14.25], [1.6, 7.7, 14.25], [2.94, 10.02, 14.25], [2.94, 5.08, 14.35], [0.0, 0.0, 14.35], [4.4, 4.24, 15.4], [1.47, 4.24, 15.4], [2.94, 6.78, 15.4], [1.47, 9.32, 15.4], [4.4, 9.32, 15.4], [0.0, 1.69, 15.4], [0.0, 3.39, 16.44], [2.94, 8.47, 16.44], [1.6, 5.86, 16.54], [4.27, 5.86, 16.54], [2.94, 3.54, 16.54], [4.53, 0.77, 16.54], [1.34, 0.77, 16.54], [0.0, 8.62, 16.54], [0.0, 6.78, 17.19], [2.94, 1.69, 17.19], [2.94, 5.08, 17.79], [0.0, 0.0, 17.79], [2.94, 8.47, 18.39], [0.0, 3.39, 18.39], [4.27, 4.31, 19.04], [1.6, 4.31, 19.04], [2.94, 6.63, 19.04], [1.34, 9.4, 19.04], [4.53, 9.4, 19.04], [0.0, 1.55, 19.04], [0.0, 6.78, 19.15], [2.94, 1.69, 19.15], [1.47, 5.93, 20.19], [4.4, 5.93, 20.19], [0.0, 8.47, 20.19], [4.4, 0.85, 20.19], [1.47, 0.85, 20.19], [2.94, 3.39, 20.19], [2.94, 5.08, 21.23], [0.0, 0.0, 21.23], [4.53, 7.55, 21.33], [1.34, 7.55, 21.33], [0.0, 5.23, 21.33], [1.6, 2.47, 21.33], [4.27, 2.47, 21.33], [2.94, 0.15, 21.33], [2.94, 8.46, 22.01], [0.0, 3.39, 21.99], [5.87, 6.79, 22.6], [2.94, 1.7, 22.56], [0.06, 10.11, 23.19], [2.98, 5.08, 23.19], [1.34, 5.98, 23.8], [4.57, 6.0, 23.85], [0.04, 8.3, 23.89], [4.31, 0.91, 23.77], [1.64, 0.89, 23.82], [2.96, 3.22, 23.83], [2.94, 8.43, 23.97], [0.06, 3.35, 23.94], [4.44, 7.59, 25.1], [1.52, 7.45, 25.0], [3.08, 10.14, 24.89], [1.52, 2.48, 24.99], [4.45, 2.53, 24.94], [0.02, 5.06, 24.99], [0.06, 6.71, 26.0], [3.05, 1.61, 25.96], [4.16, 9.24, 26.13], [2.96, 6.75, 25.98], [4.58, 4.09, 26.16], [1.36, 4.12, 26.13], [0.02, 1.83, 26.11], [4.47, 0.65, 27.12], [2.97, 5.04, 26.7], [0.06, 3.31, 27.33], [4.77, 2.18, 28.45], [4.04, 5.25, 46.65], [2.97, 7.83, 45.38], [0.07, 7.2, 45.46], [4.16, 6.15, 44.93], [1.25, 3.58, 44.68], [5.42, 4.58, 44.21], [2.3, 5.28, 44.29], [1.5, 7.8, 42.84], [4.41, 6.85, 42.96], [0.6, 5.23, 41.58], [3.53, 4.52, 41.57], [1.74, 3.61, 41.0], [4.68, 6.15, 41.0], [2.9, 7.06, 40.4], [5.82, 7.8, 40.42], [5.03, 5.36, 39.11], [2.03, 4.4, 39.1], [4.17, 7.78, 37.8], [1.24, 7.04, 37.78], [5.32, 6.15, 37.21], [2.38, 3.61, 37.21], [0.6, 4.52, 36.61], [3.52, 5.26, 36.63], [2.73, 7.9, 35.32], [5.61, 6.94, 35.31], [1.87, 5.24, 34.01], [4.82, 4.5, 34.0], [3.02, 3.6, 33.43], [0.09, 6.14, 33.43], [4.19, 7.06, 32.85], [1.17, 7.85, 32.95], [0.33, 5.48, 31.44], [3.2, 4.36, 31.48], [5.03, 7.3, 29.56], [2.4, 7.09, 30.77], [0.95, 6.2, 29.6], [3.63, 3.22, 29.8], [2.65, 4.89, 28.84], [5.66, 4.75, 28.71], [1.98, 7.51, 28.36], [4.04, 0.16, 46.65], [2.97, 2.75, 45.38], [0.07, 2.12, 45.46], [4.16, 1.07, 44.93], [1.25, 8.66, 44.68], [5.42, 9.67, 44.21], [2.3, 0.2, 44.29], [1.5, 2.72, 42.84], [4.41, 1.77, 42.96], [0.6, 0.15, 41.58], [3.53, 9.6, 41.57], [1.74, 8.69, 41.0], [4.68, 1.06, 41.0], [2.9, 1.98, 40.4], [5.82, 2.71, 40.42], [5.03, 0.28, 39.11], [2.03, 9.48, 39.1], [4.17, 2.7, 37.8], [1.24, 1.96, 37.78], [5.32, 1.07, 37.21], [2.38, 8.69, 37.21], [0.6, 9.6, 36.61], [3.52, 0.17, 36.63], [2.73, 2.82, 35.32], [5.61, 1.85, 35.31], [1.87, 0.16, 34.01], [4.82, 9.59, 34.0], [3.02, 8.7, 33.42], [0.08, 1.06, 33.43], [4.09, 1.9, 32.95], [1.18, 2.75, 32.99], [0.3, 0.19, 31.53], [3.4, 9.44, 31.49], [5.4, 2.76, 30.86], [2.33, 1.91, 30.7], [0.51, 1.25, 29.76], [3.36, 8.56, 29.61], [1.93, 10.01, 29.05], [4.9, 9.86, 28.98], [1.54, 2.56, 28.4]], "largest_force_eV_per_A": 0.064}, "notes_on_the_results": {"warnings": ["Alone, the slab of CoCr₂O₄ has states deep in its gap, as a face that isn't fully reconstructed does. Its bare levels, the dipole and the work may therefore be far from a real surface's, and so may the line-up where the crystals hardly bond.", "InF₃'s bare levels, and so the dipole, are those of its partly filled plane, and may be far from a real surface's. So may the line-up, where the crystals hardly bond.", "The joined cell has rearranged, moving an atom of Co in CoCr₂O₄ by 1.6 Å and an atom of F in InF₃ by 1.3 Å, and another search could end elsewhere.", "The crystals have begun to react or mix, and the values include that. These atoms have lost at least half of their shortest bonds to their own crystal, and are bonded to the other: 1 F of InF₃ (from In to Cr).", "Alone, the slab of CoCr₂O₄ has rearranged, moving an atom of Co by 1.4 Å, much as in the joined cell. Its bare levels are that slab's, and the work is measured against it.", "Alone, the slab of InF₃ has rearranged, moving an atom of F by 2.0 Å. Its bare levels are that slab's, and the work is measured against it.", "The calculated cell of InF₃ differs in shape from its measured one by over 5%, so the fit and the strains may not be the real crystal's."]}, "run_times": ["structure search with the learned potential PET-MAD and D3 (192 atoms): 886 s on 16 vCPUs (AMD EPYC).", "r²SCAN+rVV10 potentials and edges of a bulk crystal in our DFT code, 2 runs (8 to 14 atoms): 10 to 11 s each on 16 vCPUs (AMD EPYC).", "HSE06 band edges of a bulk crystal in our DFT code, 2 runs (8 to 14 atoms): 8 to 33 s each on 16 vCPUs (AMD EPYC, Intel Xeon).", "r²SCAN+rVV10 relaxation of a slab in our DFT code, 3 runs (192 atoms): 3,521 to 3,667 s each on 60 vCPUs (AMD EPYC, Intel Xeon).", "r²SCAN+rVV10 single point of a slab in our DFT code, 2 runs (192 atoms): 377 to 453 s each on 60 vCPUs (AMD EPYC, Intel Xeon).", "r²SCAN+rVV10 relaxation of a slab in our DFT code, 3 runs (80 to 112 atoms): 57 to 1,826 s each on 16 vCPUs (AMD EPYC).", "r²SCAN+rVV10 single point of a slab in our DFT code, 3 runs (80 to 112 atoms): 36 to 446 s each on 16 vCPUs (AMD EPYC)."]}